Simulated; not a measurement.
{"formula": "C6H10O3N2·H2O", "space_group": "P1", "property": "spin–orbit splittings at the band edges", "method": {"name": "r²SCAN with spin–orbit coupling", "program": "dft", "known_error": "In our tests on 11 semiconductors with no atom heavier than tellurium, r²SCAN's split-off energies were typically 5% under the measured ones (in Carrier and Wei, arXiv:cond-mat/0403409), while its gaps are usually too narrow, and its spin splittings have had only one test against measurement (Sakano et al., arXiv:1205.3005)."}, "notes": ["The bands, and so the gap, were made self-consistent with spin–orbit coupling, with no atom moved.", "Coordinates of k are in the reciprocal axes of the conventional cell.", "The remaining notes are on the crystal's structure and ground state.", "In a crystal of molecules, the gap in r²SCAN+rVV10 was typically 35 to 45% narrower than by G₀W₀ in our tests."], "structure": {"cell": {"a": 4.636, "b": 5.076, "c": 8.139, "alpha": 94.98, "beta": 91.7, "gamma": 100.89}, "sites": [["C", "1a", 0, 0, 0], ["C", "1a", 0.0434, 0.359, 0.8015], ["C", "1a", 0.5321, 0.0328, 0.6296], ["C", "1a", 0.6814, 0.2904, 0.5637], ["C", "1a", 0.7551, 0.2333, 0.3829], ["C", "1a", 0.838, 0.1554, 0.8899], ["H", "1a", 0.0797, 0.5789, 0.6062], ["H", "1a", 0.1376, 0.887, 0.9279], ["H", "1a", 0.1375, 0.1359, 0.0943], ["H", "1a", 0.2238, 0.6016, 0.2555], ["H", "1a", 0.3496, 0.562, 0.0822], ["H", "1a", 0.5298, 0.7942, 0.8128], ["H", "1a", 0.5234, 0.4267, 0.5664], ["H", "1a", 0.5582, 0.1206, 0.3139], ["H", "1a", 0.7093, 0.2751, 0.9674], ["H", "1a", 0.6949, 0.5498, 0.2748], ["H", "1a", 0.8415, 0.8604, 0.0628], ["H", "1a", 0.9245, 0.1092, 0.3787], ["O", "1a", 0.2881, 0.4707, 0.8672], ["O", "1a", 0.3232, 0.886, 0.5487], ["O", "1a", 0.4051, 0.6393, 0.1955], ["O", "1a", 0.8661, 0.478, 0.3159], ["N", "1a", 0.639, 0.9696, 0.7723], ["N", "1a", 0.9496, 0.4217, 0.6572]], "relaxed_in": "r²SCAN+rVV10", "starting_structure": "a measured one from the Crystallography Open Database"}, "values": {"r²SCAN_gap_without_the_coupling_eV": 4.75, "r²SCAN_gap_with_the_coupling_eV": 4.75, "valence_top_at": "zone-boundary point k = (0.5, 0, −0.5)", "conduction_bottom_at": "zone-boundary point k = (0, 0, 0.5)", "valence_spin_splitting_meV": 0, "valence_spin_splitting_coefficient_α_eV_Å": "under 0.05", "conduction_spin_splitting_meV": 0, "conduction_spin_splitting_coefficient_α_eV_Å": "under 0.05"}, "ground_state": {"method": "r²SCAN+rVV10", "program": "dft", "energy_above_hull_meV_per_atom": 129, "magnetic_order": "none"}, "notes_on_the_results": {"notes": ["Without the coupling, neither edge is a threefold level that lies clear of the other bands, so no split-off energy is given.", "Spins at the valence edge: the band's two branches lie within 1 meV of each other. Near the zone-boundary point k = (0.5, 0, −0.5) they have no splitting that is linear in k, or one with a coefficient under 0.05 eV Å. The fit gives about 0.019, which is too small to be resolved here.", "Spins at the conduction edge: the band's two branches lie within 1 meV of each other. Near the zone-boundary point k = (0, 0, 0.5) they have no splitting that is linear in k, or one with a coefficient under 0.05 eV Å.", "The remaining notes are on the crystal's structure and ground state.", "Its volume ends 8% smaller than in the measured structure from which it began. The calculation leaves out thermal and zero-point expansion.", "Another structure of this formula, a measured one (COD 2010804) in space group P2_1, made of separate C₆H₁₂O₄N₂ molecules, lies 6 meV per atom below the crystal."]}, "run_times": {"this_property": ["r²SCAN single point (24 atoms, 60 k-points): 20 s on 4 vCPUs (Intel Xeon).", "r²SCAN single point (24 atoms, 216 k-points): 22 s on 16 vCPUs (Intel Xeon).", "r²SCAN single point with band energies, 2 runs (24 atoms, 60 k-points): 8 s (bands at 178 k-points) and 12 s (bands at 44 k-points) on 16 vCPUs.", "r²SCAN+SOC single point with band energies (24 atoms, 60 k-points, with a search for the band edges over many further k-points): 53 s on 16 vCPUs (Intel Xeon).", "Together these used 27 vCPU-minutes."]}}